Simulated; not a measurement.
{"formula": "CsAgIn2Cl8", "space_group": "R-3", "property": "refractive index and optical absorption", "method": {"name": "r²SCAN+rVV10 by independent particles, moved to HSE06's gap, without excitons, local fields, phonons or spin–orbit coupling", "program": "dft", "known_error": "In our tests on 54 crystals with direct gaps over 1.2 eV, it missed the refractive index measured below the gap by 3% on average, while Abbe numbers were about a quarter too high, and absorption near the edge was often only half the measured."}, "notes": ["The onsets share the error of HSE06's gap. In our tests on 80 compounds of Cu or Ag, HSE06 missed the measured gap by 0.35 eV on average, and was usually too narrow.", "The remaining notes are on the crystal's structure and ground state.", "r²SCAN+rVV10 puts Cu's and Ag's filled d levels too high, so such a compound's gap is typically 1 to 2 eV too narrow, and can close."], "values": {"refractive_index_at_long_wavelengths": 1.77, "electronic_permittivity": 3.13, "refractive_index_at_589_nm": 1.8, "refractive_index_at_589_nm_by_polarisation": {"across c": 1.81, "along c": 1.79}, "birefringence_at_long_wavelengths": 0.023, "birefringence_at_589_nm": 0.027, "abbe_number": 33, "onset_of_direct_absorption_at_1_per_μm_eV": 4.43, "onset_above_band_gap_eV": 0.55, "onset_of_direct_absorption_at_10_per_μm_eV": 4.83, "direct_absorption_at_589_nm_per_μm": 0, "efficiency_of_an_ideal_solar_cell_0.5_μm_thick_by_direct_absorption_percent": 0.0}, "structure": {"cell": {"a": 6.581, "c": 27.457}, "sites": [["Cs", "3a", 0, 0, 0], ["Ag", "3b", 0, 0, 0.5], ["In", "6c", 0, 0, 0.2466], ["Cl", "6c", 0, 0, 0.3333], ["Cl", "18f", 0.0035, 0.3133, 0.1107]], "relaxed_in": "r²SCAN+rVV10", "starting_structure": "a calculated one from the Alexandria database"}, "ground_state": {"method": "r²SCAN+rVV10", "program": "dft", "energy_above_hull_meV_per_atom": 54, "magnetic_order": "none"}, "notes_on_the_results": {"notes": ["Every transition is moved up by 1.08 eV, which makes the least direct gap 3.90 eV, as in HSE06. The band gap in HSE06 is 3.88 eV, and without phonons nothing is absorbed between the two.", "The transition across r²SCAN+rVV10's least direct gap, at Γ, is forbidden or nearly so: its Kane energy 2|p|²/m is under 0.01 eV. The first transition at that point whose mean Kane energy is 1 eV or more lies 0.96 eV higher.", "Direct absorption that is under 1 per μm, but can still matter in a thick piece, begins at the least direct gap of 3.90 eV.", "The polarisations' onsets lie close together: their spread, from where one reaches 1 per μm to where all do, is 0.01 eV.", "Up to 11 eV, the mean ε₂, smoothed by 0.1 eV, has peaks of 1.3 at 5.0 eV, 3.1 at 8.6 eV, 3.7 at 9.3 eV and 3.8 at 10.3 eV."]}, "run_times": {"this_property": ["HSE06 single point with band energies (12 atoms, 32 k-points, bands at 1 k-point): 33 s on 16 vCPUs (Intel Xeon).", "r²SCAN+rVV10 single point with independent-particle optics (12 atoms, 49 k-points, 116 bands, k·p interpolation between the k-points): 68 s on 4 vCPUs (Intel Xeon).", "r²SCAN+rVV10 single point with independent-particle optics (12 atoms, 49 k-points, 1 k-point for the optics, 27 empty bands): 41 s on 4 vCPUs (Intel Xeon).", "Together these used 16 vCPU-minutes."]}}